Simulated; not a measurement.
{"material": "amorphous Al₉₀Sc₁₀ oxynitride with 27% N", "nominal_atomic_percent": {"Al": 38.77, "N": 15.37, "O": 41.56, "Sc": 4.31}, "how_its_cells_were_made": "The learned potential PET-MAD-S 1.6 cooled 6 melts of about 101 atoms (starting temperature 3400 to 4100 K) at 75 to 90 K/ps, with its pressure corrected to DFT's, to 45% of their starting temperature, and then to 300 K in a few ps. VASP, in r²SCAN+rVV10 without spin, then relaxed each glass's atoms and volume at 0 K. Springs kept the hot anions from pairing. So fast a quench leaves more disorder than a real glass has, and the composition may really crystallise or unmix.", "cell": "Number 5 of 6. One cell's values scatter about the glass's.", "atoms_in_the_cell": {"Al": 39, "N": 16, "O": 42, "Sc": 5}, "structure": {"method": "A learned potential's quench, last relaxed in r²SCAN+rVV10 by our DFT code.", "cubic_cell_side_angstrom": 10.348, "positions_angstrom": {"Al": [[3.26, 3.64, 1.74], [3.47, 7.83, 9.05], [7.93, 3.38, 3.85], [9.31, 5.28, 9.4], [8.47, 3.38, 0.74], [0.31, 4.71, 1.65], [3.47, 5.21, 4.23], [10.33, 1.38, 0.82], [0.86, 10.26, 3.63], [0.97, 8.11, 5.65], [10.14, 6.67, 7.4], [0.74, 2.77, 8.62], [4.77, 2.57, 4.1], [10.12, 7.58, 2.74], [4.97, 0.27, 8.32], [4.31, 7.98, 3.81], [1.56, 9.45, 0.63], [3.2, 10.32, 5.37], [8.84, 8.8, 5.19], [2.56, 6.75, 1.62], [3.49, 0.63, 2.43], [0.29, 5.06, 4.68], [6.42, 5.75, 10.03], [1.99, 2.48, 4.27], [5.59, 3.24, 9.29], [5.25, 4.87, 7.13], [9.35, 1.79, 5.3], [3.43, 2.54, 7.12], [6.16, 4.76, 2.51], [2.4, 5.43, 6.85], [8.37, 4.07, 6.63], [7.3, 0.47, 10.08], [6.39, 2.09, 6.5], [8.8, 0.67, 7.6], [6.16, 9.38, 5.58], [4.8, 9.07, 0.64], [7.01, 6.31, 5.09], [6.81, 8.36, 8.31], [3.1, 1.47, 10.02]], "N": [[3.95, 5.32, 5.94], [5.19, 3.04, 7.46], [4.48, 4.14, 3.06], [7.99, 9.76, 8.76], [3.43, 1.9, 5.31], [0.09, 8.73, 4.14], [0.95, 6.23, 5.99], [5.03, 5.18, 9.0], [2.12, 4.99, 1.14], [9.36, 3.78, 5.07], [3.36, 10.34, 0.76], [2.07, 9.33, 6.34], [8.12, 2.29, 6.97], [2.14, 3.77, 7.84], [5.08, 8.86, 8.99], [3.29, 1.02, 8.24]], "O": [[6.87, 8.09, 6.53], [2.61, 2.22, 2.59], [3.73, 7.37, 0.44], [10.23, 6.82, 9.17], [4.96, 8.65, 2.36], [3.98, 3.02, 0.15], [8.31, 7.28, 4.39], [9.77, 8.21, 6.71], [7.47, 7.02, 9.34], [8.9, 0.1, 5.91], [0.74, 0.26, 1.94], [6.6, 9.84, 1.05], [9.14, 5.2, 0.81], [8.78, 8.05, 1.68], [6.28, 6.11, 1.41], [10.09, 3.03, 1.71], [0.05, 10.0, 10.09], [0.14, 1.34, 7.75], [5.06, 1.21, 2.98], [2.09, 8.82, 9.35], [7.13, 4.02, 9.94], [8.48, 1.51, 0.54], [9.13, 5.27, 7.63], [0.1, 5.83, 3.06], [7.22, 5.02, 3.85], [6.89, 5.15, 6.45], [2.64, 10.06, 3.66], [3.08, 6.77, 3.37], [0.65, 1.4, 4.61], [5.86, 0.38, 6.72], [4.52, 9.17, 5.09], [9.78, 3.57, 9.43], [7.21, 3.29, 2.12], [7.15, 9.56, 4.1], [6.37, 2.63, 4.8], [1.39, 1.95, 10.11], [8.49, 1.65, 3.71], [5.91, 1.39, 9.46], [5.71, 7.01, 4.14], [1.87, 4.23, 4.27], [2.69, 6.47, 8.27], [1.21, 7.91, 1.57]], "Sc": [[6.95, 7.86, 2.61], [7.02, 0.78, 2.75], [3.05, 4.91, 9.49], [1.5, 10.15, 8.03], [9.2, 8.38, 10.04]]}}, "density": {"method": "The volume that VASP's r²SCAN+rVV10 gave after the learned potential's quench.", "known_error": "It was 4% from the measured density (root mean square) in 45 oxide glasses and dense films.", "g_per_cm3": 3.26}, "thermal_conductivity": {"method": "Calculated by the harmonic theory of Allen and Feldman, in r²SCAN+rVV10 without spin, by our plane-wave PAW DFT code. That relaxed the cell's atoms again at its volume, to 0.003 eV/Å, and found its force constants by perturbation theory, at 500 eV and Γ. They were interpolated to 4×4×4 wavevectors, with the long-ranged forces of the Born charges. A mode's diffusivity sums its couplings to the others by the heat flux, and we gave that sum's delta function a Gaussian's standard deviation of 1.5 meV, which is four spacings of the lower half of the modes. The modes have Bose–Einstein statistics, and the structure is frozen at every temperature. Anharmonicity, the long free paths of sound waves, any electrons' heat and a film's interfaces are left out.", "known_error": "It usually reads low, and it failed its check on films. For about 55 bulk oxide glasses at room temperature, it gave a median 0.8 of the measured value, and 0.65 to 1.1 for eight in ten. About a quarter of those were measured as diffusivities, which we multiplied by our own heat capacities. For 19 oxide and nitride films the median was 0.8 too, but that range was 0.5 to 1.6, and it predicted the changes between one laboratory's films no better than assuming none. In–Zn and In–Ga–Zn oxides read 0.45 to 0.75, and no oxide of Hf or Zr could be checked. Other temperatures are nearly unchecked, and the cold values can be much lower still, as Si₃N₄'s was at 100 K.", "at_300_k_w_per_m_k": 1.48, "along_x_y_and_z_at_300_k_w_per_m_k": [1.47, 1.55, 1.44], "by_temperature_w_per_m_k": {"100 K": 0.56, "150 K": 0.901, "200 K": 1.16, "250 K": 1.35, "300 K": 1.48, "400 K": 1.66, "500 K": 1.76, "600 K": 1.82}}, "dielectric_response": {"method": "Perturbation theory in r²SCAN+rVV10 by our DFT code, on a shifted 2×2×2 mesh, with the ions' part from the harmonic modes at Γ. One soft mode can dominate that part in a cell.", "known_error": "These weren't themselves checked against measurements. In 356 oxide cells both constants were a median 2% above those of a method in VASP, whose static constant erred by about 25% against measured oxides. That one was 1.6 to 1.8 times too high for five of nine films with much La or Zr, and only 0.4 to 0.6 of the four highest measured constants, those of Nb₂O₅, SrTa₂O₆, LaLuO₃ and a bismuth borate.", "electronic_dielectric_constant": 3.47, "static_dielectric_constant": 10.2, "mean_born_charges_e": {"Al": 2.72, "N": -2.32, "O": -2.04, "Sc": 3.39}}, "run_times": ["r²SCAN+rVV10 relaxation, perturbation theory with a field and Allen–Feldman sums in our DFT code (102 atoms): 369 s on 16 vCPUs (AMD EPYC)."]}